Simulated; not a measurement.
{"formula": "Pd2Pt2Cu", "space_group": "R-3m", "property": "optical response and colour of a metal", "method": {"name": "r²SCAN", "program": "dft", "known_error": "In our tests on 21 metals, its reflectance near 633 nm missed the measured one by 4 percentage points in the median, but by 19 to 28 in copper, TiN and AuAl₂, and in an earlier test by 38 in VN."}, "notes": ["The spectrum is that of independent particles, without local fields or spin–orbit coupling. The free electrons' damping isn't calculated, but taken as 0.1 eV. The transitions between bands are smeared by 0.1 eV, and their lifetimes, which would smooth peaks and dips, are left out.", "A reflectance is a flat surface's at normal incidence, and the colour is that of its mirror reflection in daylight. They and ε are means over polarisations. The film is free-standing and has that mean ε, and the sunlight is AM1.5G. The sphere is far smaller than the wavelength, and a value for a range is a mean over photon energy.", "r²SCAN puts the filled d bands of Cu too high, so any transitions from them begin too low, in a true metal by some tenths of an eV.", "The lowest plasmon is taken as the first energy at which ε₁ rises through zero with an ε₂ under 2, or under 5 if that zero is sharp."], "structure": {"cell": {"a": 4.376, "c": 13.243}, "sites": [["Pd", "6c", 0, 0, 0.3962], ["Pt", "6c", 0, 0, 0.1917], ["Cu", "3a", 0, 0, 0]], "relaxed_in": "r²SCAN", "starting_structure": "a calculated one from the Alexandria database"}, "values": {"unscreened_plasma_energy_of_free_electrons_eV": 4.4, "least_unscreened_plasma_energy_over_polarisations_eV": 4.09, "polarisation_of_plasmon_and_onset": "along c", "lowest_plasmon_eV": null, "interband_onset_eV": null, "reflectance_percent": {"450 nm": 61, "550 nm": 70, "633 nm": 73, "650 nm": 73}, "permittivity_at_633_nm": {"ε1": -18, "ε2": 20}, "interband_ε2": {"0.5 eV": 164, "0.75 eV": 84, "1 eV": 70, "1.25 eV": 42, "1.5 eV": 32, "2 eV": 19, "3 eV": 10, "5 eV": 4.5}, "plasmonic_quality_−ε1/ε2_at_633_nm": 0.87, "colour_CIELAB": {"L*": 87, "a*": 0, "b*": 7, "C*": 7}, "sunlight_absorbed_by_an_opaque_piece_percent": 26, "daylight_through_a_10_nm_film_percent": 23, "width_of_hyperbolic_range_eV": 0.0, "absorption_of_a_small_sphere_in_water_um2_per_um3": {"400 to 700 nm": 16, "700 to 1350 nm": 2.8}, "mean_interband_ε2_from_800_to_2500_nm": 71}, "ground_state": {"method": "r²SCAN", "program": "dft", "energy_above_hull_meV_per_atom": 96, "magnetic_order": "none"}, "notes_on_the_results": {"notes": ["The free electrons' plasma energy is 4.40 eV (4.1 across c and 5.0 along c). The plasmon is given for light polarised along c, where the crystal conducts best. That polarisation's ε₁ first rises through zero at 6.60 eV, but with an ε₂ of 3.8 that is too damped to count as a plasmon. With such a loss a zero counts only if its width is under a fifth of its energy, and this one's width is 4.80 eV. That polarisation has no plasmon up to 24 eV.", "For light polarised along c, the ε₂ of the transitions between bands is already over 1 at 0.3 eV, the lowest energy that is looked at, so no onset is given.", "At 633 nm, depending on the polarisation, it reflects 75% across c and 70% along c, a contrast of 5 points.", "The absorption of a small sphere of it in water has no strong, clear peak between 0.5 and 5 eV, but rises to 100 μm² per μm³ by 5 eV. The sphere's plasmon needs ε₁ near −3.5 and a small ε₂.", "From 6.61 eV to 6.91 eV, ε₁ is negative for one polarisation and positive for another. But to count as hyperbolic it has to be larger in size than ε₂ in both, and no such range is 0.05 eV wide. Within that stretch it comes nearest at 6.76 eV, where ε is −0.22 + 3.1i across c and 0.28 + 3.7i along c."]}, "run_times": {"this_property": ["r²SCAN single point with independent-particle optics (5 atoms, 800 k-points, 91 bands, k·p interpolation between the k-points): 2.1 min on 4 vCPUs (Intel Xeon)."]}}